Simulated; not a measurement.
{"formula": "LaPt2B", "space_group": "P6_222", "property": "electric field gradients and quadrupole couplings", "method": {"name": "r²SCAN", "program": "dft", "known_error": "These runs use's own PAW data, which differ from the ground state's."}, "notes": ["The gradients are for atoms at rest. Vzz is the tensor's principal value of largest size. A coupling is the size of eQVzz/h, for the isotope's tabulated quadrupole moment Q (Stone, IAEA, INDC(NDS)-0833, 2021).", "Spin–orbit coupling is left out, which can move the gradients at and beside Pt. In our tests it moved some heavy elements' by next to nothing, and Bi's in Bi₂Se₃ by over half.", "We haven't compared a gradient at Pt with measurement, so the known error doesn't cover it."], "caution": "Some of these results are doubtful; see the notes after them.", "structure": {"cell": {"a": 5.553, "c": 7.978}, "sites": [["La", "3c", 0.5, 0, 0], ["Pt", "6i", 0.1544, 0.3088, 0], ["B", "3d", 0.5, 0, 0.5]], "relaxed_in": "r²SCAN", "starting_structure": "a measured one from the Crystallography Open Database"}, "values": {"sites": {"La": {"Vzz_1e21_V_per_m2": 7.06, "asymmetry": 0.21, "isotope": "139La", "quadrupole_coupling_size_MHz": 35.2, "highest_NQR_line_MHz": 7.5}, "Pt": {"Vzz_1e21_V_per_m2": 27.0, "asymmetry": 0.57, "Vzz_axis": "at 84° to its shortest bond (to B)"}, "B": {"Vzz_1e21_V_per_m2": 0.81, "asymmetry": 0.72, "isotope": "11B", "quadrupole_coupling_size_MHz": 0.793, "highest_NQR_line_MHz": 0.429}}}, "ground_state": {"method": "r²SCAN", "program": "dft", "energy_above_hull_meV_per_atom": 0, "magnetic_order": "none"}, "notes_on_the_results": {"notes": ["By Löwdin's projections in the DFT code, Pt's d orbitals hold 8.87 electrons, and dxy + dx²−y² − (dxz + dyz)/2 − dz² is −0.17, with z along the axis of Vzz. These counts move charge from anions to cations, so they compare only between sites with like neighbours, and to about 0.03 electron. A positive imbalance makes Vzz more positive, but uneven p orbitals, which aren't counted, often outweigh it.", "The gradient at Pt is what is left of large parts that cancel.", "At La and B, a coarser mesh of k-points may change the gradient by up to a quarter, or by 0.04 × 10²¹ V/m² where it is small."]}, "run_times": {"this_property": ["r²SCAN single point with electric field gradients (12 atoms, 1,152 k-points): 91 s on 4 vCPUs (Intel Xeon).", "r²SCAN single point with electric field gradients on a coarser k-mesh as a check (12 atoms, 567 k-points): 32 s on 4 vCPUs (Intel Xeon).", "r²SCAN single point (12 atoms, 567 k-points): 25 s on 4 vCPUs (AMD EPYC).", "Together these used 9.9 vCPU-minutes."]}}